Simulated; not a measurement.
{"formula": "CrIr3", "space_group": "P6_3/mmc", "property": "plasma frequency and Fermi velocity", "method": {"name": "r²SCAN", "program": "The DFT code and BoltzTraP2 26.3.1", "known_error": "In our tests on 28 metals, its plasma frequencies missed the measured ones by 13% in the median and were mostly too high, most of all in the magnets Fe and FeSn, at 1.7 and 2.6 times the measured."}, "notes": ["BoltzTraP2 interpolated the bands from 2508 irreducible k-points. The sums over the Fermi surface are at 300 K, without spin–orbit coupling. The plasma frequency is Drude's, unscreened. All electrons are taken to have one mean free path λ, which isn't calculated. Correlations that make electrons heavier are left out.", "These are the figures of the magnetic order that is given, and can change much with that order.", "The remaining notes are on the crystal's structure and ground state.", "r²SCAN puts the magnetic metals Cr, Fe and Co too low in energy beside many of their compounds, so one that has been made can seem unstable, most of all where that element is among its competing phases.", "r²SCAN can give a metal moments that are too large, or that the real one lacks, and can choose the wrong order."], "structure": {"cell": {"a": 5.412, "c": 4.315}, "sites": [["Cr", "2c", "1/3", "2/3", 0.25], ["Ir", "6h", 0.8321, 0.6642, 0.25]], "relaxed_in": "r²SCAN", "starting_structure": "a calculated one from the Open Quantum Materials Database"}, "values": {"plasma_frequency_eV": 6.32, "rms_fermi_velocity_1e5_m_per_s": 5.78, "resistivity_times_mean_free_path_1e-16_ohm_m2": 7.49, "lowest_plasma_frequency_eV": 5.99, "highest_plasma_frequency_eV": 6.95, "resistivity_times_mean_free_path_along_best_axis_1e-16_ohm_m2": 6.08, "resistivity_times_mean_free_path_along_worst_axis_1e-16_ohm_m2": 8.47, "spin_polarisation_of_current_percent": 40}, "ground_state": {"method": "r²SCAN", "program": "dft", "energy_above_hull_meV_per_atom": 41, "magnetic_order": "ferromagnetic"}, "notes_on_the_results": {"notes": ["The plasma frequency is 5.99 eV in the ab plane and 6.95 along c, with a root mean square of 6.32.", "The resistivity times λ is 8.47 × 10⁻¹⁶ Ω m² in the ab plane and 6.08 along c, with a harmonic mean of 7.49.", "The mean plasma frequency is 5.29 eV for the majority spin and 3.47 eV for the minority spin, which add in squares. In these sums the two spins have 0.45 and 0.17 states per eV and atom, with root-mean-square velocities of 5.68 and 6.03 × 10⁵ m/s. With one relaxation time, the current's spin polarisation is 40%, in favour of the majority spin.", "The remaining notes are on the crystal's structure and ground state.", "The crystal lies 41 meV per atom above another structure of this formula, one from the Materials Project in space group Pm-3m."]}, "run_times": {"this_property": ["r²SCAN single point with band energies, 14 runs (8 atoms, 972 k-points, spin-polarised): from 9 s (bands at 152 k-points) to 37 s (bands at 320 k-points) on 16 vCPUs, summing to 4.6 min.", "BoltzTraP2, band interpolation and Boltzmann transport, 5 runs (8 atoms): from 14 s (18 bands, 152 irreducible k-points) to 70 s (19 bands, 2,508 irreducible k-points) on 4 vCPUs (AMD EPYC), summing to 2.4 min.", "Together these used 84 vCPU-minutes."]}}